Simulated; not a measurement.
{"formula": "Hg2CdF6", "space_group": "P4_2/mnm", "property": "relaxed structure and formation energy", "method": {"name": "r²SCAN", "program": "our DFT code", "known_error": "On oxides and halides in our tests, it missed measured formation enthalpies by 0.07 eV per atom and volumes by 1% on average. Its competing phases and elements may have used any of our builds. Put on one zero, their energies agreed within 0.13 meV per atom in nine of ten, but about one magnetic run in fifty ended in another state."}, "notes": ["A learned potential took the relaxation's first steps, and DFT finished it. No distortion of lower symmetry was looked for, except any that an order of spins or orbitals brings, so the crystal may be unstable against one.", "The values with spin–orbit coupling rest on a further run, with no atom moved. All the others leave it out. In our tests on six compounds, our DFT code and VASP differed by 0.01 eV per atom on average in the coupling's effect on the formation energy.", "The hull is built from a list of measured and predicted phases of these elements, in the same method. Most of those were relaxed by a learned potential and then loosely by DFT, which in a few left the potential's cell as it was.", "A label such as F1 counts that element's sites, in the structure's order.", "The formation energy is relative to solid Hg, hcp Cd and F₂ molecules.", "Our list of phases has no other structure of this formula, so none was compared.", "The gap of a halide in r²SCAN is typically 25 to 35% too narrow, by our tests.", "With spin–orbit coupling a gap in r²SCAN is usually too narrow, so it needn't be nearer the real one than the gap without."], "values": {"formation_energy_eV_per_atom": -1.854, "energy_above_hull_meV_per_atom": 54, "cohesive_energy_eV_per_atom": 2.66, "band_gap_eV": 1.55, "gap_is_direct": true, "least_direct_gap_eV": 1.55, "density_g_per_cm3": 7.16, "volume_Å3_per_atom": 16.17, "magnetic_order": "none", "formation_energy_with_spin_orbit_eV_per_atom": -1.839, "band_gap_with_spin_orbit_eV": 1.4, "least_direct_gap_with_spin_orbit_eV": 1.4, "dimensions_of_bonding": 3, "is_polar": false, "nearest_neighbours_Å": {"Cd–F": 2.21, "Hg–F": 2.26}, "neighbours": {"Hg": "6 F (2 at 2.26, 2 at 2.32 and 2 at 2.34 Å) [HgF₆ octahedron, angles 73 to 105°]", "Cd": "6 F (2 at 2.21 and 4 at 2.25 Å) [CdF₆ octahedron, angles 76 to 104°]", "F1": "1 Cd at 2.21 Å and 2 Hg at 2.32 Å", "F2": "1 Cd at 2.25 Å and 2 Hg at 2.26 and 2.34 Å"}, "shortest_distances_of_other_pairs_Å": {"Hg–Hg": 3.65, "Hg–Cd": 3.65}, "lowest_mixture_of_other_formulas": [{"formula": "HgF2", "space_group": "Fm-3m", "share_of_atoms": 0.667, "formation_energy_eV_per_atom": -1.614, "structure_is_from": "the Materials Project"}, {"formula": "CdF2", "space_group": "Fm-3m", "share_of_atoms": 0.333, "formation_energy_eV_per_atom": -2.495, "structure_is_from": "the Materials Project"}], "energy_above_that_mixture_meV_per_atom": 54}, "structure": {"cell": {"a": 5.158, "c": 10.941}, "sites": [["Hg", "4e", 0, 0, 0.3334], ["Cd", "2a", 0, 0, 0], ["F", "4f", 0.3024, 0.3024, 0], ["F", "8j", 0.3097, 0.3097, 0.3385]], "relaxed_in": "r²SCAN", "before_relaxation": {"source": "a calculated one from the Alexandria database", "space_group": "P4_2/mnm", "cell": {"a": 5.279, "c": 11.032}, "sites": [["Hg", "4e", 0, 0, 0.3335], ["Cd", "2a", 0, 0, 0], ["F", "4f", 0.3021, 0.3021, 0], ["F", "8j", 0.3097, 0.3097, 0.3381]]}}, "notes_on_the_results": {"notes": ["Through its 6 F, Hg shares edges with 1 Hg and 1 Cd, and corners with 4 Hg (Hg–F–Hg 125°) and 4 Cd. Through its 6 F, Cd shares edges with 2 Hg, and corners with 8 Hg.", "The relaxed crystal is itself among the listed phases, one from Alexandria.", "No moments survive from a start with parallel spins.", "The band gap is direct, at Γ."]}, "run_times": {"relaxation_and_ground_state": ["The learned potential PET-MAD, first guess at the structure, which DFT may not use (18 atoms): 13 s on 4 vCPUs (AMD EPYC).", "Our DFT code, r²SCAN single point, 3 runs (18 atoms): from 12 s (32 k-points, spin-polarised) to 20 s (128 k-points) on 4 vCPUs, summing to 47 s.", "Our DFT code, r²SCAN relaxation (18 atoms, 32 k-points, 7 steps): 27 s on 4 vCPUs (Intel Xeon).", "Our DFT code, r²SCAN single point with band energies (18 atoms, 75 k-points, bands at 43 k-points): 11 s on 16 vCPUs (Intel Xeon).", "Our DFT code, r²SCAN single point with band energies (18 atoms, 75 k-points, bands at 3 k-points): 17 s on 4 vCPUs (Intel Xeon).", "Our DFT code, r²SCAN+SOC single point with band energies, 2 runs (18 atoms, 32 k-points): 10 s (bands at 10 k-points) and 15 s (with a search for the band edges over many further k-points) on 16 vCPUs (Intel Xeon).", "Together these used 17 vCPU-minutes."]}}